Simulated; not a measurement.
{"formula": "Fe2RhAl4", "space_group": "P2/m", "property": "magnetic ordering temperature, exchange couplings and magnons", "method": {"name": "r²SCAN linear response, with a classical Monte Carlo", "program": "The DFT code and UppASD 6.0.2"}, "notes": ["These values belong to the calculated collinear order, which may well not be the real one, and another order would have others.", "The spins are turned slightly, with all the electrons free to relax, and the energy is mapped on E = −Σ J e·e over pairs of unit vectors, so a positive J favours parallel spins.", "The response is on a k-mesh of 490 points, with 152 empty bands and a smearing of 0.1 eV.", "The model leaves out anisotropy, which can hold a collinear order against a small gain.", "The Curie–Weiss temperature is much rougher than an ordering temperature, and can have the wrong sign where couplings compete.", "A coupling's neighbours are the number of such pairs that an atom of its first site has, on average.", "The remaining notes are on the crystal's structure and ground state.", "r²SCAN puts the magnetic metals Cr, Fe and Co too low in energy beside many of their compounds, so one that has been made can seem unstable, most of all where that element is among its competing phases.", "r²SCAN can give a metal moments that are too large, or that the real one lacks, and can choose the wrong order."], "caution": "Some of these results are doubtful; see the notes after them.", "values": {"neel_temperature_K": null, "mean_field_temperature_K": null, "curie_weiss_temperature_K": 536, "model_keeps_the_order": false, "magnon_bandwidth_meV": null, "mean_spins_with_what_they_induce_μB": {"Fe": 1.81}, "chief_couplings": [{"pair": "Fe–Fe", "distance_Å": 2.52, "neighbours": 1, "spins": "parallel", "J_meV": 186.3}, {"pair": "Fe–Fe", "distance_Å": 3.01, "neighbours": 1, "spins": "opposed", "J_meV": -20.1}, {"pair": "Fe–Fe", "distance_Å": 4.08, "neighbours": 1, "spins": "parallel", "J_meV": -3.9}, {"pair": "Fe–Fe", "distance_Å": 4.23, "neighbours": 2, "spins": "opposed", "J_meV": -12.7}, {"pair": "Fe–Fe", "distance_Å": 4.39, "neighbours": 1, "spins": "opposed", "J_meV": -29.0}, {"pair": "Fe–Fe", "distance_Å": 4.92, "neighbours": 2, "spins": "opposed", "J_meV": 8.8}, {"pair": "Fe–Fe", "distance_Å": 5.2, "neighbours": 2, "spins": "parallel", "J_meV": 12.6}]}, "structure": {"cell": {"a": 5.029, "b": 4.231, "c": 5.066, "beta": 113.65}, "sites": [["Fe", "2m", 0.2179, 0, 0.7368], ["Rh", "1b", 0, 0.5, 0], ["Al", "1e", 0.5, 0.5, 0], ["Al", "1f", 0, 0.5, 0.5], ["Al", "2m", 0.2735, 0, 0.257]], "relaxed_in": "r²SCAN", "starting_structure": "a calculated one from the Alexandria database"}, "ground_state": {"method": "r²SCAN", "program": "dft", "energy_above_hull_meV_per_atom": 69, "magnetic_order": "antiferromagnetic"}, "notes_on_the_results": {"notes": ["In this calculation it is a metal.", "All of one atom's couplings add up to: Fe +229 meV. In such a sum each counts as positive where it favours this order. The model fades them out between 7 and 14 Å, and each sum is of the faded ones, though the chief couplings are given whole. In the model, parallel spins lie 45 meV per spin above this order, with the structure held.", "Cooled in UppASD, the model ends in another collinear order, 6.5 meV per spin below this order. That gain is 5.4% of the cooled state's energy. In that state the Fe–Fe pairs at 4.39 Å that are opposed in this order have a mean cosine of +1.00, and the Fe–Fe pairs at 5.03 Å that are opposed in this order have a mean cosine of +1.00.", "In a classical Monte Carlo (UppASD) the cooled state orders at 265 K, against 935 K in mean field. Since that state isn't the collinear order that was calculated, neither of its temperatures is given as a value. Couplings from small turns may not hold so far from the calculated order, so they suggest only that turning some spins would lower it. In one direction its order has next to no stiffness, since its layers or chains are hardly coupled or since couplings cancel, and a lone layer or chain of such spins never quite orders. So the Monte Carlo's figure is only an estimate: the temperature at which the order spreads across the finite sample that was simulated, or across one of its layers. Whether and where the real crystal orders would depend on its anisotropy and on quantum fluctuations, which are left out.", "The remaining notes are on the crystal's structure and ground state.", "The crystal's relaxation began in space group Cmmm with 7 atoms in the primitive cell, and didn't keep that symmetry.", "Against the structure on which the magnetic orders were first compared, the lowest one's relaxation shifts atoms by up to 0.13 Å."]}, "run_times": {"this_property": ["r²SCAN single point (14 atoms, 90 k-points, spin-polarised, light settings): 24 s on 4 vCPUs (Intel Xeon).", "r²SCAN single point with exchange couplings (14 atoms, 490 k-points, spin-polarised): 1.9 h on 16 vCPUs (Intel Xeon).", "UppASD, classical Heisenberg Monte Carlo temperature scan with the model's ground state (4 spins and 472 couplings per cell, supercells of some thousands of spins): 47 s on 16 vCPUs (AMD EPYC).", "Together these used 31 vCPU-hours."]}}